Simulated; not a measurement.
{"formula": "LaScS3", "space_group": "Pnma", "property": "Bader charges", "method": {"name": "r²SCAN, with Bader's analysis of the density", "program": "our DFT code", "known_error": "In our tests on over 100 crystals, our DFT code's and VASP's mean charges of an element differed by 0.01 e in the median, and by about 0.3 e at most, in perchlorates, where our DFT code's match a calculation with all the electrons."}, "notes": ["A Bader charge is not an oxidation state: in a salt it's usually smaller, and in an alloy it also counts how the atoms share the space.", "Our own script averages the atoms' charges, and gives any maximum of the density on a bond between two like atoms of a non-metal or metalloid to those atoms."], "caution": "The crystal's structure or ground state is in some doubt; see the notes after the results.", "values": {"mean_charges_e": {"La": 1.94, "Sc": 1.86, "S": -1.27}, "mean_basin_volumes_Å3": {"La": 20.4, "Sc": 10.0, "S": 26.0}}, "structure": {"cell": {"a": 8.124, "b": 3.952, "c": 13.515}, "sites": [["La", "4c", 0.0825, 0.25, 0.1735], ["Sc", "4c", 0.3393, 0.25, 0.9457], ["S", "4c", 0.1924, 0.25, 0.7836], ["S", "4c", 0.3413, 0.25, 0.5149], ["S", "4c", 0.481, 0.25, 0.113]], "relaxed_in": "r²SCAN", "starting_structure": "a calculated one from the Alexandria database"}, "ground_state": {"method": "r²SCAN", "program": "our DFT code", "energy_above_hull_meV_per_atom": 33, "magnetic_order": "none"}, "notes_on_the_results": {"notes": ["The remaining notes are on the crystal's structure and ground state.", "The crystal lies 33 meV per atom above another structure of this formula, one from the Materials Project in space group Pnma too but with its atoms arranged differently.", "At its size, the gap in r²SCAN is typically 20 to 40% too narrow, by our tests, and can be under half the real one."]}, "run_times": {"this_property": ["Our DFT code, r²SCAN single point with Bader charges (20 atoms, 84 k-points): 41 s on 4 vCPUs (AMD EPYC)."]}}